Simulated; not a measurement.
{"formula": "Ba2RuO5", "space_group": "I4mm", "property": "band gap", "method": {"name": "HSE06, without phonons or spin–orbit coupling, but for the values that name the coupling", "program": "dft"}, "notes": ["Coordinates of k are in the reciprocal axes of the conventional cell."], "values": {"band_gap_eV": 2.02, "gap_type": "indirect", "valence_top_at": "Γ", "conduction_bottom_at": "zone-boundary point k = (0.5, 0, 0.5)", "least_direct_gap_eV": 2.3, "least_direct_gap_at": "zone-boundary point k = (0.5, 0, 0.5)", "band_gap_with_spin_orbit_eV": 1.99}, "structure": {"cell": {"a": 6.156, "c": 7.36}, "sites": [["Ba", "4b", 0, 0.5, 0], ["Ru", "2a", 0, 0, 0.2005], ["O", "2a", 0, 0, 0.9704], ["O", "8c", 0.2062, 0.2062, 0.2802]], "relaxed_in": "r²SCAN", "starting_structure": "a calculated one from the Alexandria database"}, "ground_state": {"method": "r²SCAN", "program": "dft", "energy_above_hull_meV_per_atom": 106, "band_gap_eV": 0.61, "magnetic_order": "none"}, "notes_on_the_results": {"notes": ["The gap with spin–orbit coupling is HSE06's, less the 0.03 eV that the coupling takes from the gap in r²SCAN on this structure.", "The remaining notes are on the crystal's structure and ground state.", "Another structure of this formula, one from OQMD in space group P4/mmm, lies 34 meV per atom below the crystal."], "on_the_method": {"known_error": "In our tests on 13 compounds of Ru, Rh or Os without moments, to which it gave under 2.3 eV, HSE06's gap was always wider than the measured one, by 0.35 eV on average."}}, "run_times": {"this_property": ["HSE06 single point with band energies (8 atoms, 5×5×5 k-mesh, bands at 5 k-points): 26 s on 16 vCPUs (AMD EPYC).", "r²SCAN+SOC single point with band energies (8 atoms, 5×5×5 k-mesh, with a search for the band edges over many further k-points): 13 s on 16 vCPUs (AMD EPYC).", "Together these used 10 vCPU-minutes.", "Of these, the runs added for a study of the band edges with spin–orbit coupling (methods run: r²SCAN+SOC) used 3.5 vCPU-minutes.", "A calculation may also rest on runs that weren't added for it."]}}